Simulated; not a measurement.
{"formula": "C7H11N3O", "space_group": "P2_1/m", "property": "spin–orbit splittings at the band edges", "method": {"name": "r²SCAN with spin–orbit coupling", "program": "dft", "known_error": "In our tests on 11 semiconductors with no atom heavier than tellurium, r²SCAN's split-off energies were typically 5% under the measured ones (in Carrier and Wei, arXiv:cond-mat/0403409), while its gaps are usually too narrow, and its spin splittings have had only one test against measurement (Sakano et al., arXiv:1205.3005)."}, "notes": ["The bands, and so the gap, were made self-consistent with spin–orbit coupling, with no atom moved.", "The crystal has an inversion, which with time reversal keeps every level twofold, so no band's spins are split.", "Coordinates of k are in the reciprocal axes of the conventional cell.", "The remaining notes are on the crystal's structure and ground state.", "In a crystal of molecules, the gap in r²SCAN+rVV10 was typically 35 to 45% narrower than by G₀W₀ in our tests."], "values": {"r²SCAN_gap_without_the_coupling_eV": 4.35, "r²SCAN_gap_with_the_coupling_eV": 4.35, "valence_top_at": "zone-boundary point k = (0.5, 0, 0)", "conduction_bottom_at": "near k = (0.02, 0.29, −0.02)", "valence_spin_splitting_meV": 0, "valence_spin_splitting_coefficient_α_eV_Å": 0, "conduction_spin_splitting_meV": 0, "conduction_spin_splitting_coefficient_α_eV_Å": 0}, "structure": {"cell": {"a": 7.537, "b": 6.16, "c": 8.507, "beta": 106.72}, "sites": [["C", "2e", 0.0014, 0.25, 0.1328], ["C", "2e", 0.1865, 0.25, 0.5744], ["C", "2e", 0.28, 0.25, 0.0257], ["C", "2e", 0.276, 0.25, 0.3175], ["C", "2e", 0.4885, 0.25, 0.092], ["C", "2e", 0.6941, 0.25, 0.6499], ["C", "2e", 0.9743, 0.25, 0.2846], ["H", "2e", 0.0547, 0.25, 0.603], ["H", "2e", 0.4248, 0.25, 0.3765], ["H", "2e", 0.548, 0.25, -0.0106], ["H", "2e", 0.8516, 0.25, 0.3263], ["H", "2e", 0.9048, 0.25, 0.0108], ["H", "4f", 0.2306, 0.1064, 0.9505], ["H", "4f", 0.2656, 0.1041, 0.6219], ["H", "4f", 0.4636, 0.6063, 0.8327], ["O", "2e", 0.6912, 0.25, 0.792], ["N", "2e", 0.1469, 0.25, 0.3966], ["N", "2e", 0.1901, 0.25, 0.157], ["N", "2e", 0.6964, 0.25, 0.5106]], "relaxed_in": "r²SCAN+rVV10", "starting_structure": "a measured one from the Crystallography Open Database"}, "ground_state": {"method": "r²SCAN+rVV10", "program": "dft", "energy_above_hull_meV_per_atom": 182, "magnetic_order": "none"}, "notes_on_the_results": {"notes": ["Without the coupling, neither edge is a threefold level that lies clear of the other bands, so no split-off energy is given.", "The remaining notes are on the crystal's structure and ground state.", "Its volume ends 5% smaller than in the measured structure from which it began. The calculation leaves out thermal and zero-point expansion."]}, "run_times": {"this_property": ["r²SCAN single point (44 atoms, 24 k-points): 11 s on 4 vCPUs (AMD EPYC).", "r²SCAN single point (44 atoms, 100 k-points): 11 s on 16 vCPUs (AMD EPYC).", "r²SCAN single point with band energies, 3 runs (44 atoms, 24 k-points): from 7 s (bands at 30 k-points) to 15 s (bands at 85 k-points) on 16 vCPUs (AMD EPYC), summing to 29 s.", "r²SCAN+SOC single point with band energies (44 atoms, 24 k-points, with a search for the band edges over many further k-points): 13 s on 16 vCPUs (AMD EPYC).", "Together these used 15 vCPU-minutes."]}}